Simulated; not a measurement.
{"formula": "Ta2V3Sn", "space_group": "P6_3/mmc", "property": "Mössbauer parameters", "of": {"nucleus": "119Sn"}, "method": {"name": "r²SCAN", "program": "dft", "known_error": "In our tests its isomer shifts missed 27 measured ones by 0.12 mm/s on average, and its splittings were typically a quarter off, and too large for tin(II)."}, "notes": ["The parameters are for atoms at rest. Velocities are for the γ ray of 23.87 keV. The splitting has the sign of eQVzz, for the excited level's tabulated quadrupole moment Q of −132 mb (Stone, IAEA, INDC(NDS)-0833, 2021).", "The isomer shift is against CaSnO₃ or SnO₂, from the density at the nucleus by a straight line that is fitted to the measured shifts of 27 sites. How well it ranks similar crystals hasn't been tested.", "Spin–orbit coupling is left out, which can move the gradients at and beside Ta and Sn. In our tests it moved some heavy elements' by next to nothing, and Bi's in Bi₂Se₃ by over half."], "structure": {"cell": {"a": 5.057, "c": 8.676}, "sites": [["Ta", "4f", "1/3", "2/3", 0.0647], ["V", "6h", 0.8219, 0.6438, 0.25], ["Sn", "2a", 0, 0, 0]], "relaxed_in": "r²SCAN", "starting_structure": "a guess, made by putting other elements into another crystal's structure, and relaxing or resizing it with learned potentials"}, "values": {"sites": {"Sn": {"isomer_shift_mm_per_s": 1.45, "quadrupole_splitting_mm_per_s": 0.82, "Vzz_1e21_V_per_m2": -9.93, "asymmetry": 0, "Vzz_axis": "along c"}}}, "ground_state": {"method": "r²SCAN", "program": "dft", "energy_above_hull_meV_per_atom": 57, "magnetic_order": "none"}, "notes_on_the_results": {"notes": ["By Löwdin's projections, Sn's valence shell holds 1.28 s and 3.26 p electrons, of which the p orbital along the axis of Vzz holds 1.11 electrons, and the two across it 1.08 each on average. These counts move charge from anions to cations, so they compare only between sites with like neighbours, and to about 0.03 electron. In our tests an imbalance of under 0.2 electron followed the gradient poorly. In a few test crystals an s electron was worth about +3.6 mm/s of shift, and a p electron −0.4."]}, "run_times": {"this_property": ["r²SCAN single point with electric field gradients (12 atoms, 1,352 k-points): 12 s on 16 vCPUs (AMD EPYC).", "r²SCAN single point with electric field gradients (12 atoms, 600 k-points): 15 s on 4 vCPUs (AMD EPYC).", "r²SCAN single point (12 atoms, 600 k-points): 23 s on 4 vCPUs (AMD EPYC).", "Together these used 5.7 vCPU-minutes."]}}